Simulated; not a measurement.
{"fragment": "CH3C(CH3)N", "formula": "C3H6N", "face": "CoSi(100)", "about": "Part of a network of reactions for the thermal atomic layer deposition of CoSi on itself. The slab was cut from the crystal at rev-vdW-DF2's lattice (a = 4.419 Å), and is 7.5 Å thick, with its lowest 50% of atoms held and Co and Si outermost. In rev-vdW-DF2 it had the lowest surface energy, by only 1 to 3%, of 29 endings of 6 low-index faces that aren't polar, each in its smallest cell, at chemical potentials midway between those of the film's equilibria with its two neighbouring solids. In rev-vdW-DF2's tests of this slab with Cl, CO and an adatom, a finer k-mesh than the energies' moved an energy of adsorption by up to 0.008 eV (0.5%), a wider cell (where the site was the same) by 0.005 eV (0.3%), and more held layers by 0.01 eV (0.7%), where the percentages are of those energies' mean size. The clean slab has no moment in rev-vdW-DF2, but r²SCAN+rVV10 has a magnetic state that is 20 meV an atom lower, which isn't used.", "method": "Plane-wave PAW DFT. rev-vdW-DF2 made the structures and vibrations, from starts that learned potentials proposed, and r²SCAN+rVV10, optB88-vdW and RPBE are single points on those structures. optB88-vdW is close kin to rev-vdW-DF2, so their agreement shows little, and RPBE has no dispersion, so it binds large fragments too weakly. A star marks what is adsorbed. Each fragment is alone in its cell on a clean face, where a film that grows is crowded and rough. Energies are electronic, with no zero-point energy unless they say so. The slab is Co48Si48, with its lowest 48 atoms held, in a cell of 1.17 nm² by 25 Å, with a dipole correction. Its k-mesh is 2×2 shifted for structures and 3×3 for energies, which are extrapolated from a Gaussian smearing of 0.2 eV. Each energy had a search for lower electronic states. rev-vdW-DF2's also tested for a magnet, and the other methods have spin only where it found one. Free molecules and solids were relaxed in rev-vdW-DF2 too, in cells and meshes of their own, and each method has one cutoff for them and the slab. Atoms count as bonded within 1.22 times the sum of their covalent radii plus 0.1 Å, and hollows of different stacking aren't told apart. Wavenumbers are with the slab held still, so by the reduced mass the stretch of a bond to one of its atoms is too low, by up to about half where that atom is much the lighter.", "search": "The learned potential PET-MAD relaxed 112 starts, which were made by docking it at random sites. It then tried 64 changes to the lowest. Another learned potential relaxed 144 more starts. DFT relaxed 5 of the proposed structures.", "known_errors": ["Against 9 binding energies of H, O and small molecules on Ru, Rh and Ir, derived from measurements, the mean absolute error was 0.33 eV (29% of the mean size) in rev-vdW-DF2, 0.49 (43%) in r²SCAN+rVV10, 0.33 (29%) in optB88-vdW and 0.29 (25%) in RPBE. In rev-vdW-DF2, all of them were too strong. RPBE's error is mostly that of NH₃ and two alkanes, which it binds too weakly or not at all. In rev-vdW-DF2, 7 differences between them of over 0.2 eV (0.61 on average) were 25% off, and 100% had the right sign. So rev-vdW-DF2 missed our pass mark (0.2 eV and 25%, with differences under 50% off and 85% right in sign). Trends between faces are barely tested. No measured case had a halogen, a precursor or a large ligand, or was on Mo or a compound.", "A random 75 early fragments were searched again, about three times as hard and from another seed. In rev-vdW-DF2 that found a state over 0.1 eV lower (3% of a mean formation energy) in 6 of them, by at most 0.8 eV. The larger ones among them had had about 50 to 65 starts on PET-MAD, where later ones have 112."], "formation_energy_eV": {"reaction": "3 CH4(g) + NH3(g) → CH3C(CH3)N* + 4.5 H2(g)", "rev-vdW-DF2": 1.75, "r²SCAN+rVV10": 2.05, "optB88-vdW": 1.65, "RPBE": 2.89, "range": "1.24 eV, 59% of their mean size (0.40 eV without RPBE)", "signs": "agree"}, "in_rev-vdW-DF2": {"bonded": "N to 1 Co and 1 Si", "bonds_to_the_slab_Å": {"N10–Si(s)": [1.79], "N10–Co(s)": [1.95]}, "own_bonds_Å": {"C1–C5": 1.5, "C5–C6": 1.5, "C5–N10": 1.29}, "bader_charge_e": -0.72, "bader_charges_e": {"C1": 0.01, "C5": 0.67, "C6": 0.01, "N10": -1.56}, "work_function_eV": {"clean": 4.79, "with_it": 4.03}, "d_band_centre_of_the_bonded_atoms_when_clean_eV": -1.05, "largest_move_of_a_slab_atom_Å": 0.18, "wavenumbers_cm-1": "31 71 89 103 110 227 257 284 443 474 653 839 897 929 1051 1068 1226 1342 1347 1406 1409 1418 1431 1603 2917 2924 2977 2982 3024 3029", "poses_and_their_eV_above_it_on_the_structures_mesh": [["N to 1 Co and 1 Si", 0.0], ["N to 1 Co and 1 Si", 0.05], ["C to 1 Co; N to 1 Co and 2 Si", 0.3]], "structure_Å": "C1 0.00 0.00 3.47; H2 -0.93 -0.43 3.89; H3 0.63 0.29 4.32; H4 -0.25 0.89 2.88; C5 0.70 -1.02 2.62; C6 1.04 -2.34 3.25; H7 0.16 -3.00 3.19; H8 1.30 -2.22 4.31; H9 1.86 -2.84 2.72; N10 0.95 -0.79 1.38; Si(s) 1.74 -1.68 0.05; Co(s) 0.60 0.61 0.07"}, "run_times": ["a search for a fragment's poses with the learned potential PET-MAD (106 atoms): 656 s on 16 vCPUs (AMD EPYC).", "relaxations with a learned potential, and not DFT (106 atoms): 27 s on one shared H100.", "rev-vdW-DF2 relaxation of a slab, 6 runs (96 to 106 atoms): 26 to 400 s each on 16 vCPUs (AMD EPYC, Intel Xeon).", "rev-vdW-DF2 single point on a slab, with a search for lower electronic states, 3 runs (96 to 106 atoms): 18 to 712 s each on 16 vCPUs (AMD EPYC, Intel Xeon).", "r²SCAN+rVV10 single point on a slab, with a search for lower electronic states, 2 runs (96 to 106 atoms): 147 to 173 s each on 16 vCPUs (AMD EPYC).", "optB88-vdW single point on a slab, with a search for lower electronic states, 2 runs (96 to 106 atoms): 42 to 98 s each on 16 vCPUs (AMD EPYC, Intel Xeon).", "RPBE single point on a slab, with a search for lower electronic states, 2 runs (96 to 106 atoms): 36 to 57 s each on 16 vCPUs (AMD EPYC).", "rev-vdW-DF2 force constants of an adsorbate by finite differences in the DFT code, 2 runs (106 atoms): 1,391 to 1,595 s each on 16 vCPUs (Intel Xeon)."]}